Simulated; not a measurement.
{"formula": "NiTeS2", "space_group": "R-3m", "property": "electric field gradients and quadrupole couplings", "method": {"name": "r²SCAN", "program": "our DFT code", "known_error": "In our tests on 74 crystals, none a known magnet or with a U, 83 quadrupole couplings lay typically 10% from the measured ones, but small ones can be far off, and in four salts with nearly degenerate d orbitals Fe's Mössbauer splittings were mostly 1.6 to 3 times too large."}, "notes": ["The gradients are for atoms at rest. Vzz is the tensor's principal value of largest size. A coupling is the size of eQVzz/h, for the isotope's tabulated quadrupole moment Q (Stone, IAEA, INDC(NDS)-0833, 2021).", "Spin–orbit coupling is left out, which can move the gradients at and beside Te. In our tests it moved some heavy elements' by next to nothing, and Bi's in Bi₂Se₃ by over half.", "The gradient at Ni is less sure than the known error says. In our repeats of gradients over 0.3 × 10²¹ V/m² that passed our other checks, our DFT code's and VASP's sizes differed by over a quarter at 17 of 48 sites of Ni and 12 of 44 of Ir, against 4% of all others.", "The gradients are those of the magnetic state, whose order, uneven filling of the orbitals or slight distortion can give a site a gradient or an asymmetry that the structure's symmetry forbids. Where it makes a site's atoms differ, the largest is given. An NQR line leaves out the hyperfine field of that order, which would split it.", "The remaining notes are on the crystal's structure and ground state.", "Without a U, r²SCAN can turn an insulating sulfide or selenide with moments into a metal, as r²SCAN did GaV₄S₈ in our tests, though most such metals had no gap in HSE06 either.", "r²SCAN can give a metal moments that are too large, or that the real one lacks, and can choose the wrong order."], "caution": "Some of these results are doubtful; see the notes after them.", "structure": {"cell": {"a": 3.481, "c": 22.796}, "sites": [["Ni", "3a", 0, 0, 0], ["Te", "3b", 0, 0, 0.5], ["S", "6c", 0, 0, 0.3855]], "relaxed_in": "r²SCAN", "starting_structure": "a calculated one from the Alexandria database"}, "values": {"sites": {"Ni": {"Vzz_1e21_V_per_m2": 0.74, "asymmetry": 0.28, "isotope": "61Ni", "quadrupole_coupling_size_MHz": 2.91, "highest_NQR_line_MHz": 1.47}, "Te": {"Vzz_1e21_V_per_m2": 49.4, "asymmetry": 0.01}, "S": {"Vzz_1e21_V_per_m2": 6.05, "asymmetry": 0.14, "Vzz_axis": "along c (towards a neighbouring Te)", "isotope": "33S", "quadrupole_coupling_size_MHz": 10.1, "highest_NQR_line_MHz": 5.09}}}, "ground_state": {"method": "r²SCAN", "program": "our DFT code", "energy_above_hull_meV_per_atom": 120, "magnetic_order": "antiferromagnetic"}, "notes_on_the_results": {"notes": ["By Löwdin's projections, S's p orbital along the axis of Vzz holds 1.40 electrons, and the two across it 1.59 each on average. These counts move charge from anions to cations, so they compare only between sites with like neighbours, and to about 0.03 electron. In our tests an imbalance of under 0.2 electron followed the gradient poorly.", "At Ni and Te, a coarser mesh of k-points may change the gradient by up to a quarter, or by 0.04 × 10²¹ V/m² where it is small."]}, "run_times": {"this_property": ["Our DFT code, r²SCAN single point with electric field gradients, 2 runs (8 atoms, spin-polarised): 84 s (1,152 k-points) and 2.4 min (2,688 k-points) on 16 vCPUs (AMD EPYC).", "Our DFT code, r²SCAN single point (8 atoms, 1,600 k-points, spin-polarised): 2.6 min on 16 vCPUs (Intel Xeon).", "Together these used 1.7 vCPU-hours."]}}